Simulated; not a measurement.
{"material": "P2₁3 CoSi(100) on I4/mmm NbGa₃(001)", "family": "joints between two conductors", "design": {"substrate": "NbGa3", "film": "CoSi", "fit": 1}, "method": "One abrupt interface between two stoichiometric slabs in vacuum, at 0 K, with the film strained to the substrate. Indices are on the axes of each space group's standard setting. Each crystal was relaxed beforehand in r²SCAN+rVV10 in VASP. The learned potential PET-MAD ranked its faces and endings, and with D3 chose the arrangement, and but for magnetic metals and some other magnets set the film's thinning and inner displacements and each slab's far face, which DFT holds as they are. r²SCAN+rVV10 in our DFT code (PAW, 480 eV, dipole correction) relaxed up to 6 Å on each side of the interface, and the same atoms of each slab alone, for up to three pairs of endings. The values are those of the pair with the highest work of separation less the cost of its two cuts, which is the potential's less what the bare slabs gain in DFT.", "check_against_measurements": {"summary": "The works were compared with published values for 30 pairs. The 6 pairs of solid elements, whose values rest on estimated surface energies, were 0.27 J/m² off (root mean square), but the 24 of a metal on a carbide, nitride or boride, mostly measured as liquid drops and then raised by 28% (the median by which the solid metals' calculated surface energies exceed their liquids' measured surface tensions), were 1.3 J/m² too high on average, and their differences hardly beat predicting none (1.15 against 1.26 J/m²). The work functions of 41 faces, nearly all of elements, were 0.31 eV off, and 0.11 eV too low on average. Works between other compounds, and the distance, are unchecked. About a fifth of the library was added after this comparison: most of its magnets, ordered alloys and semimetals, every crystal of over 24 atoms, and those with Pr, Nd or a noble gas.", "properties": {"work of separation": {"bar": "missed, with an error in a change of 1.18 J/m², against a bar of 0.45 and 1.44 for predicting no change", "least_change_taken_as_resolved": "1.45 J/m²"}, "contact potential": {"bar": "missed, with an error in a change of 0.41 eV, against a bar of 0.30 and 0.82 for predicting no change", "least_change_taken_as_resolved": "0.45 eV"}}}, "warnings": ["Nothing tests how far the two crystals would react in time, or whether this interface could be grown. Other faces, endings or oxygen contents can give very different values."], "substrate": {"formula": "NbGa3", "space_group": "I4/mmm", "lattice_lengths_A": [3.779, 3.779, 8.69], "face": "(001)", "cells_in_the_ending": 1, "outer_planes_before_relaxing": "NbGa, Ga₂ at 2.2 Å", "on_the_relaxed_bare_face": "each element's outermost atom lies at a depth of 0.0 Å for Ga and 0.5 Å for Nb", "bare_work_function_eV": 4.38}, "film": {"formula": "CoSi", "space_group": "P2_13", "lattice_lengths_A": [4.376, 4.376, 4.376], "face": "(100)", "cells_in_the_ending": 1, "outer_planes_before_relaxing": "CoSi, CoSi at 0.9 Å, CoSi at 2.2 Å", "on_the_relaxed_bare_face": "each element's outermost atom lies at a depth of 0.0 Å for Si and 0.0 Å for Co", "note": "The lattice lengths are the unstrained crystal's, and the bare levels the strained film's.", "bare_work_function_eV": 4.62}, "fit": "4 cells of CoSi(100) on 5 of NbGa₃(001), with [001] along [120], in 71.4 Å² and 156 atoms; the film is strained by −3.5% and −3.5% in the plane and +3.2% along its normal", "values": {"work_of_separation_J_per_m2": 2.96, "shortest_distance_across_A": 2.26, "contact_potential_eV": 0.24}, "standard_errors": {}, "definitions": {"work_of_separation_J_per_m2": "The energy to part the interface into two relaxed slabs, with the film still strained.", "shortest_distance_across_A": "The shortest distance between an atom of the substrate and one of the film.", "contact_potential_eV": "The film's work function less the substrate's, on the bare faces that join."}, "search": ["the learned potential PET-MAD, with D3's dispersion, relaxed 32 placings of 2 pairs of endings, and has a work of separation of 3.52 J/m² for this one", "NbGa₃ ends, before relaxing and in one cell of its face, in NbGa, Ga₂ at 2.2 Å", "CoSi ends, before relaxing and in one cell of its face, in CoSi, CoSi at 0.9 Å, CoSi at 2.2 Å", "CoSi is chiral, and the search may have laid it in either hand"], "other_endings": ["in the same DFT with NbGa₃ ending in Ga₂, NbGa at 2.2 Å, which ranks 0.39 J/m² behind: contact potential −0.03 eV and work of separation 2.57 J/m², with a bare work function of 4.65 eV for NbGa₃ and Co–Ga nearest across (its joined cell's furthest atom, of Ga, moved 0.29 Å)"], "bonding": "shortest distance across 2.26 Å (Co–Nb, the film's atom first); contacts within 1.17 times their covalent radii and 0.7 Å of both atoms' shortest: Co–Nb 9.8 per nm² at 2.26–3.24 Å, Co–Ga 9.8 per nm² at 2.32–2.88 Å, Si–Ga 7.0 per nm² at 2.39–2.63 Å, Si–Nb 9.8 per nm² at 2.50–3.10 Å", "structure": {"cell_A": [[3.779, 7.558, 0.0], [-7.558, 3.779, 0.0], [0.0, 0.0, 38.4]], "symbols": "Ga Ga Nb Ga Ga Ga Nb Ga Ga Ga Nb Ga Ga Ga Nb Ga Ga Ga Nb Ga Ga Ga Nb Ga Ga Ga Nb Ga Ga Ga Nb Ga Ga Ga Nb Ga Ga Ga Nb Ga Ga Ga Nb Ga Ga Ga Nb Ga Ga Ga Nb Ga Ga Ga Nb Ga Ga Ga Nb Ga Co Si Si Co Co Si Si Co Co Si Si Co Co Si Si Co Co Si Si Co Co Si Si Co Co Si Si Co Co Si Si Co Co Si Si Co Co Si Si Co Co Si Si Co Co Si Si Co Co Si Si Co Co Si Si Co Co Si Si Co Co Si Si Co Co Si Si Co Co Si Si Co Co Si Si Co Co Si Si Co Co Si Si Co Co Si Si Co Co Si Si Co Co Si Si Co", "substrate_atoms": 60, "positions_from_the_learned_potential_A": [[-1.89, 7.56, 6.62], [0.0, 5.68, 6.63], [0.0, 7.56, 8.95], [-1.88, 5.67, 8.79], [0.0, 5.67, 11.05], [-1.89, 7.56, 11.05], [-1.89, 5.66, 13.24], [0.0, 7.55, 13.29], [-1.9, 7.54, 15.42], [0.04, 5.66, 15.41], [-3.86, 3.75, 17.67], [-1.76, 5.57, 17.75], [-5.67, 3.78, 6.62], [-3.78, 1.9, 6.63], [-3.78, 3.78, 8.95], [-1.88, 9.45, 8.79], [-3.78, 1.89, 11.05], [-5.67, 3.78, 11.05], [-1.89, 9.45, 13.25], [-3.77, 3.77, 13.25], [-5.68, 3.75, 15.38], [-3.75, 1.92, 15.45], [-3.75, 7.41, 17.68], [-2.07, 9.45, 17.49], [1.89, 3.78, 6.62], [-3.78, 5.68, 6.63], [-3.78, 7.56, 8.95], [-5.66, 5.67, 8.79], [-3.78, 5.67, 11.05], [-5.67, 7.56, 11.05], [-5.65, 5.67, 13.22], [-3.77, 7.56, 13.25], [-5.63, 7.58, 15.37], [-3.73, 5.65, 15.43], [-0.05, 0.11, 17.53], [-5.67, 5.64, 17.3], [1.89, 7.56, 6.62], [-3.78, 9.45, 6.63], [-3.78, 11.33, 8.95], [1.9, 5.67, 8.79], [-3.78, 9.45, 11.05], [1.89, 7.56, 11.05], [1.91, 5.67, 13.23], [-0.0, 0.01, 13.23], [1.9, 7.56, 15.45], [-3.84, 9.44, 15.46], [0.08, 3.73, 17.39], [1.91, 5.58, 18.12], [-1.89, 3.78, 6.62], [0.0, 1.9, 6.63], [0.0, 3.78, 8.95], [-1.88, 1.89, 8.79], [0.0, 1.89, 11.05], [-1.89, 3.78, 11.05], [-1.9, 1.89, 13.23], [0.0, 3.78, 13.25], [-1.9, 3.78, 15.45], [-0.05, 1.88, 15.34], [0.02, 7.61, 17.56], [-1.84, 2.0, 18.06], [-1.91, 1.65, 31.71], [0.34, 1.43, 31.78], [-1.02, 3.56, 31.06], [3.17, 7.13, 30.82], [-0.43, 1.89, 29.53], [-6.43, 3.94, 29.56], [2.42, 7.51, 28.7], [-5.55, 5.82, 28.62], [-1.94, 1.65, 27.34], [0.29, 1.48, 27.29], [-1.01, 3.59, 26.46], [3.18, 7.16, 26.41], [-0.42, 1.89, 25.1], [-6.44, 3.94, 25.05], [2.44, 7.51, 24.22], [-5.55, 5.82, 24.16], [-1.92, 1.66, 22.89], [0.32, 1.48, 22.79], [-1.01, 3.59, 21.96], [3.22, 7.17, 21.92], [-0.45, 1.87, 20.63], [-6.47, 3.92, 20.34], [2.36, 7.53, 19.74], [-5.59, 5.83, 19.62], [-0.02, 5.43, 31.71], [2.23, 5.21, 31.78], [0.87, 7.34, 31.06], [1.28, 3.35, 30.82], [1.46, 5.67, 29.53], [-4.54, 7.72, 29.56], [0.53, 3.73, 28.7], [-3.66, 9.6, 28.62], [-0.05, 5.43, 27.34], [2.18, 5.26, 27.29], [0.88, 7.37, 26.46], [1.29, 3.39, 26.41], [1.46, 5.67, 25.1], [-4.55, 7.72, 25.05], [0.54, 3.72, 24.22], [-3.65, 9.6, 24.16], [-0.04, 5.42, 22.9], [2.21, 5.26, 22.82], [0.9, 7.37, 22.05], [1.32, 3.39, 21.94], [1.46, 5.68, 20.74], [-4.57, 7.7, 20.43], [0.51, 3.82, 19.84], [-3.65, 9.57, 19.66], [-5.69, 3.54, 31.71], [-3.44, 3.32, 31.78], [-4.8, 5.45, 31.06], [-0.61, 9.02, 30.82], [-4.2, 3.78, 29.53], [-2.65, 2.05, 29.56], [-1.36, 9.4, 28.7], [-1.78, 3.93, 28.62], [-5.72, 3.54, 27.34], [-3.48, 3.37, 27.29], [-4.79, 5.48, 26.46], [-0.59, 9.05, 26.41], [-4.2, 3.78, 25.1], [-2.66, 2.05, 25.05], [-1.35, 9.4, 24.23], [-1.77, 3.93, 24.17], [-5.71, 3.53, 22.88], [-3.48, 3.39, 22.82], [-4.8, 5.48, 21.94], [-0.6, 9.06, 22.0], [-4.23, 3.77, 20.66], [-2.69, 2.07, 20.6], [-1.3, 9.43, 19.75], [-1.78, 3.93, 19.7], [-3.8, 7.32, 31.71], [-1.55, 7.1, 31.78], [-2.91, 9.23, 31.06], [-2.5, 5.24, 30.82], [-2.31, 7.56, 29.53], [-0.76, 5.83, 29.56], [-3.25, 5.62, 28.7], [0.11, 7.71, 28.62], [-3.83, 7.32, 27.34], [-1.6, 7.15, 27.29], [-2.9, 9.26, 26.46], [-2.48, 5.27, 26.41], [-2.31, 7.55, 25.1], [-0.77, 5.83, 25.05], [-3.24, 5.62, 24.22], [0.12, 7.71, 24.18], [-3.82, 7.31, 22.86], [-1.59, 7.15, 22.8], [-2.9, 9.27, 21.93], [-2.49, 5.28, 21.93], [-2.34, 7.54, 20.62], [-0.79, 5.81, 20.54], [-3.33, 5.62, 19.7], [0.1, 7.7, 19.88]], "relaxed_positions_A": [[-1.89, 7.56, 6.62], [0.0, 5.68, 6.63], [0.0, 7.56, 8.95], [-1.88, 5.67, 8.79], [0.0, 5.67, 11.05], [-1.89, 7.56, 11.05], [-1.89, 5.66, 13.27], [0.0, 7.55, 13.26], [-1.9, 7.54, 15.43], [0.03, 5.64, 15.44], [-3.82, 3.77, 17.74], [-1.74, 5.6, 17.85], [-5.67, 3.78, 6.62], [-3.78, 1.9, 6.63], [-3.78, 3.78, 8.95], [-1.88, 9.45, 8.79], [-3.78, 1.89, 11.05], [-5.67, 3.78, 11.05], [-1.89, 9.44, 13.28], [-3.78, 3.77, 13.24], [-5.67, 3.74, 15.38], [-3.75, 1.91, 15.5], [-3.75, 7.44, 17.72], [-2.04, 9.45, 17.52], [1.89, 3.78, 6.62], [-3.78, 5.68, 6.63], [-3.78, 7.56, 8.95], [-5.66, 5.67, 8.79], [-3.78, 5.67, 11.05], [-5.67, 7.56, 11.05], [-5.66, 5.67, 13.23], [-3.78, 7.56, 13.23], [-5.64, 7.57, 15.4], [-3.73, 5.65, 15.44], [-0.06, 0.09, 17.55], [-5.66, 5.62, 17.28], [1.89, 7.56, 6.62], [-3.78, 9.45, 6.63], [-3.78, 11.33, 8.95], [1.9, 5.67, 8.79], [-3.78, 9.45, 11.05], [1.89, 7.56, 11.05], [1.9, 5.67, 13.27], [-0.0, -0.0, 13.22], [1.89, 7.56, 15.48], [-3.82, 9.44, 15.47], [0.03, 3.69, 17.43], [1.87, 5.54, 18.21], [-1.89, 3.78, 6.62], [0.0, 1.9, 6.63], [0.0, 3.78, 8.95], [-1.88, 1.89, 8.79], [0.0, 1.89, 11.05], [-1.89, 3.78, 11.05], [-1.9, 1.89, 13.27], [-0.0, 3.78, 13.23], [-1.92, 3.78, 15.46], [-0.04, 1.88, 15.36], [0.03, 7.57, 17.63], [-1.86, 1.98, 18.17], [-1.9, 1.66, 31.8], [0.35, 1.44, 31.87], [-1.0, 3.57, 31.15], [3.18, 7.14, 30.91], [-0.41, 1.9, 29.62], [-6.42, 3.95, 29.65], [2.44, 7.52, 28.79], [-5.54, 5.82, 28.71], [-1.92, 1.66, 27.43], [0.31, 1.49, 27.39], [-1.0, 3.6, 26.56], [3.2, 7.17, 26.5], [-0.41, 1.9, 25.19], [-6.43, 3.95, 25.14], [2.45, 7.52, 24.3], [-5.53, 5.83, 24.24], [-1.91, 1.67, 22.95], [0.33, 1.49, 22.85], [-0.99, 3.6, 22.03], [3.23, 7.18, 21.96], [-0.42, 1.88, 20.67], [-6.46, 3.95, 20.42], [2.37, 7.54, 19.77], [-5.59, 5.85, 19.59], [-0.01, 5.44, 31.8], [2.24, 5.22, 31.87], [0.89, 7.35, 31.15], [1.29, 3.36, 30.91], [1.48, 5.68, 29.62], [-4.53, 7.73, 29.65], [0.55, 3.74, 28.79], [-3.65, 9.6, 28.71], [-0.03, 5.44, 27.43], [2.2, 5.27, 27.39], [0.89, 7.37, 26.56], [1.31, 3.39, 26.5], [1.48, 5.67, 25.19], [-4.54, 7.73, 25.14], [0.55, 3.73, 24.3], [-3.64, 9.61, 24.24], [-0.03, 5.42, 22.95], [2.22, 5.26, 22.89], [0.9, 7.39, 22.12], [1.33, 3.39, 21.98], [1.45, 5.71, 20.78], [-4.56, 7.73, 20.45], [0.51, 3.85, 19.88], [-3.64, 9.61, 19.69], [-5.68, 3.55, 31.8], [-3.43, 3.33, 31.87], [-4.78, 5.46, 31.15], [-0.6, 9.03, 30.91], [-4.19, 3.79, 29.62], [-2.64, 2.06, 29.65], [-1.34, 9.41, 28.79], [-1.76, 3.94, 28.71], [-5.7, 3.55, 27.43], [-3.47, 3.38, 27.39], [-4.78, 5.49, 26.56], [-0.58, 9.06, 26.5], [-4.19, 3.78, 25.19], [-2.65, 2.06, 25.14], [-1.34, 9.41, 24.3], [-1.76, 3.94, 24.24], [-5.7, 3.54, 22.93], [-3.47, 3.4, 22.89], [-4.79, 5.49, 22.02], [-0.6, 9.06, 22.04], [-4.23, 3.81, 20.69], [-2.67, 2.09, 20.67], [-1.31, 9.49, 19.8], [-1.77, 3.94, 19.77], [-3.79, 7.33, 31.8], [-1.54, 7.11, 31.87], [-2.89, 9.24, 31.15], [-2.49, 5.25, 30.91], [-2.3, 7.56, 29.62], [-0.75, 5.84, 29.65], [-3.23, 5.63, 28.79], [0.13, 7.71, 28.71], [-3.81, 7.33, 27.43], [-1.58, 7.16, 27.39], [-2.89, 9.26, 26.56], [-2.47, 5.28, 26.5], [-2.3, 7.56, 25.19], [-0.76, 5.84, 25.14], [-3.23, 5.63, 24.3], [0.14, 7.72, 24.26], [-3.81, 7.32, 22.92], [-1.58, 7.15, 22.86], [-2.9, 9.26, 22.0], [-2.49, 5.29, 21.96], [-2.32, 7.57, 20.63], [-0.78, 5.84, 20.58], [-3.32, 5.63, 19.75], [0.11, 7.74, 19.88]], "largest_force_eV_per_A": 0.029}, "run_times": ["structure search with the learned potential PET-MAD and D3 (156 atoms): 177 s on 16 vCPUs (Intel Xeon).", "r²SCAN+rVV10 relaxation of a slab in our DFT code, 5 runs (60 to 156 atoms): 106 to 573 s each on 16 vCPUs (AMD EPYC, Intel Xeon).", "r²SCAN+rVV10 single point of a slab in our DFT code, 5 runs (60 to 156 atoms): 47 to 343 s each on 16 vCPUs (AMD EPYC, Intel Xeon)."]}